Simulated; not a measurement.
{"material": "amorphous Hf₈₄Al₈La₈ oxide", "family": "amorphous high-κ oxides", "design": {"base": "Hf", "second": "La", "second_percent": 8, "third": "Al", "third_percent": 8, "fourth": null, "fourth_percent": 0, "nitrogen": 0}, "nominal_atomic_percent": {"Al": 2.74, "Hf": 28.77, "La": 2.74, "O": 65.75}, "method": "One cell of this glass, which learned potentials quenched from the melt and DFT then relaxed. One cell's values scatter about the glass's. Springs kept the hot anions from pairing. So fast a quench leaves more disorder than a real glass has, and the composition may really crystallise or unmix. VASP then calculated the cells in r²SCAN+rVV10 at one k-point, without spin. A cell counts as relaxed if no force is over 0.15 eV/Å. A learned potential proposes how the ions follow a strain or a field, and directions in which it slides are pinned. That can leave one cell's modulus a fifth too high. The moduli are Voigt's averages, an upper bound. Neighbours are counted within 1.32 times the cation's usual distance to its three nearest anions, and their means are over the cations. The mean bond length averages each kind of bond's median. The formation energy is from the elements' crystals and molecules, whose runs had their own cutoff and k-meshes, with no correction. The electrons' responses are plain r²SCAN's. The spectrum is of independent electrons on a finer mesh, with the empty bands raised by HSE06's shift. Tauc's line is fitted where α is 30,000 to 200,000 per cm, and no gap is given where it ends well below the cells' lowest transitions. The index is at 633 nm, from ε∞ in a finite field, with that spectrum's dispersion.", "check_against_measurements": {"summary": "Against measurements on dense films and bulk glasses of oxides and oxynitrides, this method's mean error, and its root-mean-square error in a change, were: density 1% low and 5% (45 cases); Young's modulus 18% low and 21% (29 cases); index 1% high and 3% (34 cases); dielectric constant κ 3% low and 37% (76 cases); Tauc gap 13% low and 23% (31 cases, and 1 with no value). Over amorphous materials of all sorts, they were 1% high and 2% for 50 bond lengths, and 1% high and 13% for 53 coordination numbers. No formation energy or thermal conductivity was compared.", "properties": {"density": {"bar": "met", "least_change_taken_as_resolved": "12%"}, "Young's modulus": {"bar": "missed, with an error in a change of 21% (23% among films), against a bar of 11% and 64% for predicting no change", "least_change_taken_as_resolved": "26%"}, "refractive index": {"bar": "missed, with an error in a change of 4.1% among films, against a bar of 3.5% and 19% for predicting no change", "least_change_taken_as_resolved": "7%"}, "dielectric constant κ": {"bar": "missed, with an error in a change of 37% (45% among films), against a bar of 15% and 90% for predicting no change", "least_change_taken_as_resolved": "57%"}, "Tauc gap": {"bar": "missed, with an error in a change of 23%, against a bar of 9% and 39% for predicting no change", "least_change_taken_as_resolved": "26%"}, "mean bond length": {"bar": "missed, with an error in a change of 2.7% among films, against a bar of 2% and 22% for predicting no change", "least_change_taken_as_resolved": "4%"}, "mean coordination number": {"bar": "missed, with an error in a change of 13% (15% among films), against a bar of 10% and 69% for predicting no change", "least_change_taken_as_resolved": "17%"}}}, "atoms_in_the_cell": {"Al": 3, "Hf": 28, "La": 3, "O": 65}, "density_g_per_cm3": 8.304, "youngs_modulus_gpa": 123.262, "mean_coordination": 5.971, "mean_bond_length_angstrom": 2.1, "formation_energy_ev_per_atom": -3.674, "static_dielectric_constant": 16.644, "refractive_index": 2.016, "tauc_gap_ev": 5.6, "bulk_modulus_gpa": 104.118, "shear_modulus_gpa": 47.311, "electronic_dielectric_constant": 3.953, "hse06_gap_between_levels_at_gamma_ev": 5.541, "failures": [], "structure_from_the_learned_potential": {"cubic_cell_side_angstrom": 10.942, "positions_angstrom": {"Al": [[3.416, 7.064, 6.953], [1.208, 3.417, 3.519], [3.476, 10.866, 9.317]], "Hf": [[3.855, 6.516, 1.906], [4.741, 4.474, 7.482], [5.828, 5.974, 4.366], [4.228, 1.15, 6.715], [10.538, 3.977, 5.952], [6.402, 0.946, 9.141], [1.061, 8.732, 10.231], [8.128, 5.818, 7.591], [0.26, 2.275, 0.414], [8.313, 10.633, 0.44], [9.701, 8.469, 2.185], [1.497, 10.402, 2.679], [9.826, 0.872, 8.614], [0.881, 6.018, 8.205], [1.635, 2.475, 8.285], [5.067, 0.569, 1.445], [3.65, 6.602, 9.812], [1.358, 6.891, 4.397], [9.316, 8.814, 8.305], [0.945, 5.661, 0.941], [7.779, 3.353, 10.471], [10.12, 0.823, 5.404], [4.108, 9.406, 4.308], [7.137, 2.65, 5.799], [7.331, 10.583, 3.534], [4.105, 3.31, 10.552], [4.701, 3.006, 3.512], [8.716, 7.16, 4.846]], "La": [[8.696, 4.382, 2.699], [7.199, 6.719, 10.92], [6.098, 8.844, 7.118]], "O": [[6.497, 10.107, 1.702], [7.531, 6.382, 3.269], [6.31, 1.238, 7.039], [0.712, 3.83, 1.841], [0.472, 9.177, 1.398], [10.548, 7.466, 9.177], [8.614, 8.578, 0.498], [5.818, 1.237, 3.256], [6.773, 4.333, 7.044], [2.25, 8.642, 3.777], [8.393, 8.844, 3.812], [4.413, 5.78, 5.923], [6.672, 3.886, 4.19], [4.893, 10.597, 8.23], [4.825, 7.51, 3.428], [9.372, 3.149, 0.769], [1.68, 6.931, 6.349], [10.024, 5.267, 7.528], [9.029, 2.692, 6.389], [4.681, 4.987, 2.961], [7.132, 4.579, 0.997], [1.115, 1.108, 1.738], [3.008, 5.571, 8.056], [10.519, 7.476, 3.883], [10.115, 6.457, 1.43], [9.317, 10.541, 6.964], [7.875, 10.282, 9.253], [3.348, 5.018, 0.481], [2.801, 2.832, 3.736], [0.303, 10.661, 4.233], [8.183, 1.111, 4.634], [9.083, 10.558, 2.257], [8.053, 5.035, 9.437], [9.316, 7.684, 6.67], [3.599, 10.496, 2.427], [4.554, 0.84, 10.39], [4.715, 7.454, 8.283], [10.868, 2.479, 9.32], [6.071, 9.737, 4.837], [5.925, 2.847, 9.616], [2.605, 0.678, 7.984], [2.064, 6.098, 2.685], [4.578, 2.598, 1.442], [0.258, 1.453, 7.039], [0.825, 4.874, 4.518], [10.795, 9.999, 9.108], [9.91, 0.707, 10.776], [2.216, 7.276, 0.426], [2.124, 7.696, 8.83], [1.216, 4.065, 7.175], [7.011, 1.228, 0.275], [4.961, 5.016, 9.463], [3.735, 2.857, 8.072], [4.954, 7.26, 0.357], [3.994, 8.477, 6.049], [8.186, 1.976, 8.916], [10.816, 2.552, 4.382], [9.116, 5.173, 5.082], [4.866, 2.862, 5.704], [7.653, 7.539, 8.639], [3.597, 0.199, 5.188], [2.227, 2.558, 10.31], [2.517, 9.973, 10.376], [0.931, 5.145, 9.985], [6.963, 6.826, 5.931]]}}, "structure_relaxed_by_dft": {"cubic_cell_side_angstrom": 10.933, "positions_angstrom": {"Al": [[3.409, 7.055, 6.958], [1.186, 3.402, 3.513], [3.454, 10.872, 9.306]], "Hf": [[3.847, 6.515, 1.915], [4.744, 4.471, 7.472], [5.845, 5.946, 4.359], [4.207, 1.153, 6.709], [10.532, 3.955, 5.972], [6.39, 0.947, 9.126], [1.054, 8.732, 10.229], [8.133, 5.811, 7.569], [0.264, 2.268, 0.413], [8.298, 10.628, 0.431], [9.697, 8.471, 2.188], [1.516, 10.387, 2.675], [9.819, 0.892, 8.599], [0.887, 6.016, 8.192], [1.634, 2.487, 8.283], [5.067, 0.572, 1.433], [3.645, 6.593, 9.816], [1.351, 6.87, 4.391], [9.321, 8.811, 8.302], [0.953, 5.651, 0.933], [7.767, 3.354, 10.464], [10.11, 0.82, 5.392], [4.111, 9.379, 4.303], [7.133, 2.639, 5.79], [7.322, 10.58, 3.518], [4.1, 3.306, 10.539], [4.691, 3.002, 3.502], [8.711, 7.171, 4.849]], "La": [[8.757, 4.394, 2.693], [7.209, 6.709, 10.907], [6.08, 8.838, 7.118]], "O": [[6.497, 10.094, 1.683], [7.547, 6.383, 3.271], [6.292, 1.239, 7.03], [0.687, 3.829, 1.844], [0.475, 9.172, 1.398], [10.552, 7.465, 9.178], [8.623, 8.574, 0.486], [5.817, 1.232, 3.245], [6.774, 4.33, 7.03], [2.253, 8.612, 3.746], [8.39, 8.849, 3.808], [4.423, 5.785, 5.921], [6.663, 3.883, 4.18], [4.868, 10.601, 8.222], [4.83, 7.489, 3.441], [9.36, 3.133, 0.769], [1.675, 6.91, 6.345], [10.028, 5.251, 7.54], [9.014, 2.672, 6.407], [4.666, 4.977, 2.961], [7.134, 4.579, 1.0], [1.118, 1.111, 1.745], [3.013, 5.563, 8.055], [10.504, 7.448, 3.871], [10.103, 6.442, 1.431], [9.33, 10.535, 6.956], [7.856, 10.282, 9.244], [3.332, 5.016, 0.475], [2.784, 2.829, 3.742], [0.304, 10.639, 4.223], [8.171, 1.106, 4.638], [9.07, 10.565, 2.252], [8.053, 5.03, 9.422], [9.332, 7.665, 6.677], [3.614, 10.481, 2.43], [4.54, 0.849, 10.375], [4.72, 7.431, 8.273], [10.856, 2.484, 9.313], [6.069, 9.72, 4.83], [5.92, 2.849, 9.614], [2.58, 0.68, 7.971], [2.052, 6.084, 2.68], [4.57, 2.599, 1.441], [0.259, 1.517, 7.0], [0.801, 4.858, 4.514], [10.784, 10.008, 9.109], [9.901, 0.715, 10.764], [2.209, 7.272, 0.428], [2.13, 7.693, 8.823], [1.227, 4.079, 7.173], [6.994, 1.237, 0.282], [4.96, 5.011, 9.457], [3.729, 2.857, 8.076], [4.953, 7.241, 0.363], [3.966, 8.471, 6.049], [8.171, 1.973, 8.913], [10.759, 2.554, 4.35], [9.095, 5.175, 5.145], [4.86, 2.863, 5.7], [7.657, 7.54, 8.619], [3.599, 0.193, 5.172], [2.22, 2.544, 10.311], [2.516, 9.97, 10.378], [0.954, 5.12, 9.97], [6.959, 6.833, 5.927]]}}, "run_times": ["melt and quench on the learned potential PET-MAD-S 1.6 (with VASP's single points, to correct its pressure), 6 runs (97 to 102 atoms): 6,976 to 9,475 s each on 4 vCPUs (AMD EPYC).", "r²SCAN+rVV10 relaxation in VASP, 6 runs (97 to 102 atoms): 514 to 1,126 s each on 16 vCPUs (AMD EPYC).", "r²SCAN response to a field in VASP, 4 runs (97 to 102 atoms): 1,814 to 3,745 s each on 16 vCPUs (AMD EPYC).", "r²SCAN+rVV10 force constants in VASP, 4 runs (97 to 102 atoms): 679 to 1,769 s each on 16 vCPUs (AMD EPYC).", "r²SCAN+rVV10 elastic constants in VASP, 6 runs (97 to 102 atoms): 1,556 to 3,986 s each on 16 vCPUs (AMD EPYC).", "HSE06 levels in VASP, 4 runs (97 to 102 atoms): 255 to 459 s each on 16 vCPUs (AMD EPYC).", "r²SCAN optical spectrum in VASP, 4 runs (97 to 102 atoms): 718 to 1,107 s each on 16 vCPUs (AMD EPYC)."]}